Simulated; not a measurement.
{"what": "the F 1s, Si 2p and O 1s XPS lines at a defect", "defect": "a dangling bond on Si, backed by two Si and one O", "passivant": "F", "place": "0.5 Å into the Si from interface 4, the lower (001) face of Si under SiO₂", "stack": "HfO₂/SiO₂ on Si(001)", "series": ["XPS lines: one dangling bond's passivants (at H114, a dangling bond on Si, backed by two Si and one O) in a stack of HfO₂/SiO₂ on Si(001), by the passivant", "XPS lines: F on the dangling bonds in a stack of HfO₂/SiO₂ on Si(001)", "XPS lines: F, at the dangling bond that H114 leaves in a stack of HfO₂/SiO₂ on Si(001), and in stacks of the same bonding, by the channel's share of Ge"], "model": "The clean cell has 289 atoms and is 10.9 × 10.9 Å in the plane. It repeats 16 Å of Si, 6 Å of amorphous SiO₂, 10 Å of amorphous HfO₂ and 6 Å of amorphous SiO₂, with no vacuum. The cell is a periodic stack of 16 Å of Si(001), at its own r²SCAN lattice in the plane, and 10 Å of amorphous HfO₂, of about 9.5 g/cm³, with 6 Å of amorphous SiO₂ between them on each side. The channel's two faces have 24 Si–O and 4 Si–H bonds, and 2 Si–Si between their own atoms. The film has just enough oxygen to close every shell. The learned potentials NEP89 and PET-MAD melted the film and cooled it over about 160 ps, with restraints that kept the faces' chosen bonds, the layers and a small dipole, and kept it from crystallising. It was chosen from several such quenches for a clean gap and a weak field in the channel, in r²SCAN. r²SCAN made and undid 24 defects in it, to let it settle, and relaxed its atoms and its period. A real interface has many local structures, and this is only one model.", "method": "XPS binding energies by ΔSCF in VASP 6.6.1, with plane waves to 420 eV and PAW potentials, in the screened hybrid HSE06, the meta-GGA r²SCAN and the GGA PBEsol, each self-consistent. A binding energy is the total energy with one core electron taken from one atom, less the ground state's, with the atoms held. The valence electrons relax about the hole. The hole is spherical and has no spin, and the other core electrons are frozen, so there are no multiplets, spin–orbit splittings, satellites or widths. The structures were relaxed beforehand in our DFT code's HSE06. The runs have the one k-point (¼, ¼, ¼). The electron leaves the cell, and the hole's periodic images are removed by this study's own solution of Komsa and Pasquarello's model, with the layers' calculated optical permittivities. That leaves a lone hole at its nearest interface, with the thick layer on each side going on for ever, and with any layer of under 8.5 Å between them as it is. No layer has free carriers. The defect has the lowest form that a search found near its site, from starts that were built by rule or proposed by learned potentials. It's named as it was built, and its bonds show what it became. Only a few of the added and near atoms have a hole. Most near ones were picked for a bond to an added atom or for the largest change of their potential in our DFT code, so they aren't typical. Each charge has the spin that a search for lower electronic states found in our DFT code, and keeps it with the hole. Of the charges that stayed at the defect, those given are up to three that HSE06 has lowest as the Fermi level crosses the gap of Si, with the one at its top, and the neutral one of a bare O vacancy. None under −4 was tried, and those over +4 only for some impurities and added protons. The defect's own images are removed by that model too, with static permittivities, and its cell is lined up with the clean stack at the far atoms. The PAW files are F, H, Hf_sv_GW, O and Si_GW. VASP's warning from BRMIX comes once, as a charged cell's run starts from neutral atoms' densities, and is harmless there. Where mixing didn't settle, a run went on by direct minimisation, and any error from FEXCP is that first try's.", "known_errors": "Against measurements, this study's HSE06 values (r²SCAN's at metals) were off on average by 0.32 eV (28.4%) in 55 shifts of atoms at interfaces or defects (with the right sign in 50 of the 51 of 0.3 eV or more), 0.33 eV (12.1%) in 16 shifts between layers (with the right sign in 16 of the 16 of 0.3 eV or more) and 0.42 eV (42% of a typical shift of 1 eV) in 38 lines counted from another element's or from a metal's Fermi level. Our marks are 25% with nine right signs in ten for each of the first two groups, and 0.5 eV for the third. By those, the first misses. Without GeO₂'s values, whose miss led us to change Ge's PAW file, the first group was 0.29 eV (26.6%) off, and the first misses. 49 more measured values have no calculated one. A measured peak's assignment to a bonding is itself often inferred, and some were measured on another shell, as Ga's and Ge's 3d. Of the shifts in the first two groups, Si's 36 were 0.20 eV (10.8%) off; O's 12 were 0.50 eV (32.1%) off. As a test of the frozen core, HSE06's shifts between gas molecules were set against all-electron ΔSCF in PySCF: F 1s was, on average over 9 shifts, 0.05 eV (3%) off, mostly too large; Si 2p was, on average over 5 shifts, 0.26 eV (12%) too large; O 1s was, on average over 15 shifts, 0.02 eV (1%) off. In r²SCAN, a cell of twice the area moved six shifts in three clean stacks by up to 0.04 eV (4% of a shift of 1 eV), and a 4 × 4 mesh of k-points by up to 0.01. A shift between two layers includes this model's interface dipole. Its error can only be judged from the band offsets, which have the functional's own error too. In our DFT code's HSE06 its barrier for holes from Si into amorphous SiO₂, as a mean over its interfaces, is 0.61 eV (14%) under the median of 4 laboratories' measurements. In our DFT code's HSE06 its barrier for holes from amorphous HfO₂ into amorphous SiO₂, as a mean over its interfaces, is 0.54 eV (53%) under the median of 2 laboratories' measurements. Over this study's defects the size checks average 0.02, 0.03 and 0.07 eV at charges 0, ±1 and ±2 (about 9, 3 and 6% of the initial-state changes), though far-reaching forms have none. At ±3 and ±4, where few have one, the correction for the defect's images averages 0.4 eV (25%). No higher charge has one, so those are the least sure. ", "notes": ["A hole and its periodic images can pull an empty level under the filled ones, and the lowest state then has electrons in that level, which sudden photoemission need not put there. Where that happened or was likely, or the run didn't settle, the value is instead that of the state which direct minimisation reaches from the ground state's orbitals, with no empty bands, of which VASP warns. That is so in PBEsol for O212 in the clean stack and O142 in the clean stack, and in r²SCAN and PBEsol for O247 in the clean stack."], "conventions": "A shift is positive where the binding energy is higher, and counts from a layer's mean line in the clean stack: Si 2p from that of the Si and O 1s from that of the amorphous SiO₂ between interfaces 1 and 2. A mean line is that of the layer's regular inner atoms, with their mean initial state and the mean screening of up to three of them. A shift's initial-state part is that of the core's Kohn–Sham level in the ground state, and its final-state part is the rest, which comes from how the hole is screened. Each binding energy is calculated as a difference from the same line in a gas, and put on an absolute scale by the measured F 1s at 694.23 eV in HF (as given in Huang, J. Chem. Theory Comput., 20, 7990, 2024), Si 2p at 107.3 eV in SiH₄ (as given in Ozaki, arXiv:1607.05544, 2016) and O 1s at 539.9 eV in H₂O (as given in Huang, J. Chem. Theory Comput., 20, 7990, 2024). A shift uses no measured value. The valence edge of Si is its bulk's, at the layer's middle in the clean stack, in each functional's own bands, and a crystal's includes spin–orbit coupling. Its distance from this cell's last filled level is our DFT code's, with r²SCAN's for PBEsol. A measurement from the Fermi level is higher by that level's height over the edge. An IAO charge is an atom's charge in our DFT code's intrinsic atomic orbitals, in HSE06, without the hole. Atoms keep their numbers in the clean stack. A depth counts from the plane that divides two layers, which an interface's own atoms can lie on either side of. Interface 1 is the upper (001) face of Si under SiO₂. Interface 2 is the first interface of SiO₂ with HfO₂. Interface 3 is the second interface of SiO₂ with HfO₂. Interface 4 is the lower (001) face of Si under SiO₂. Added atoms follow the last. A change is an atom's binding energy with the defect, less its own in the clean stack. Places in Å count from the defect's centre, with z across the layers.", "mean_lines_of_the_clean_stack": [{"line": "Si 2p", "layer": "Si", "inner_atoms": 64, "of_which_a_hole_counts_in_the_mean": 1, "shift_eV": "the zero", "Si 2p binding energy from the valence edge of Si, eV": {"HSE06": 99.13, "r²SCAN": 99.28, "PBEsol": 99.59}, "standard_deviation_of_their_initial_state_shifts_in_PBEsol_eV": 0.07, "slope_of_the_layer's_initial_state_shifts_along_z_in_PBEsol_eV_per_nm": 0.03, "part of the line that is screening by the other layers, in the continuum model, eV": 0.02}, {"line": "Si 2p", "layer": "amorphous SiO₂ between interfaces 1 and 2", "inner_atoms": 9, "of_which_a_hole_counts_in_the_mean": 3, "shift_eV": {"HSE06": 3.74, "r²SCAN": 3.83, "PBEsol": 3.45}, "Si 2p binding energy from the valence edge of Si, eV": {"HSE06": 102.87, "r²SCAN": 103.11, "PBEsol": 103.04}, "standard_deviation_of_their_initial_state_shifts_in_PBEsol_eV": 0.21, "slope_of_the_layer's_initial_state_shifts_along_z_in_PBEsol_eV_per_nm": -0.34, "part of the line that is screening by the other layers, in the continuum model, eV": -0.54}, {"line": "O 1s", "layer": "amorphous SiO₂ between interfaces 1 and 2", "inner_atoms": 14, "of_which_a_hole_counts_in_the_mean": 3, "shift_eV": "the zero", "O 1s binding energy from the valence edge of Si, eV": {"HSE06": 531.96, "r²SCAN": 532.28, "PBEsol": 532.44}, "standard_deviation_of_their_initial_state_shifts_in_PBEsol_eV": 0.16, "slope_of_the_layer's_initial_state_shifts_along_z_in_PBEsol_eV_per_nm": -0.34, "part of the line that is screening by the other layers, in the continuum model, eV": -0.54}, {"line": "O 1s", "layer": "amorphous HfO₂", "inner_atoms": 27, "of_which_a_hole_counts_in_the_mean": 3, "shift_eV": {"HSE06": -1.33, "r²SCAN": -1.4, "PBEsol": -1.32}, "O 1s binding energy from the valence edge of Si, eV": {"HSE06": 530.63, "r²SCAN": 530.88, "PBEsol": 531.12}, "standard_deviation_of_their_initial_state_shifts_in_PBEsol_eV": 0.23, "slope_of_the_layer's_initial_state_shifts_along_z_in_PBEsol_eV_per_nm": 0.02, "part of the line that is screening by the other layers, in the continuum model, eV": 0.01}, {"line": "Si 2p", "layer": "amorphous SiO₂ between interfaces 3 and 4", "inner_atoms": 8, "of_which_a_hole_counts_in_the_mean": 3, "shift_eV": {"HSE06": 3.92, "r²SCAN": 4.01, "PBEsol": 3.61}, "Si 2p binding energy from the valence edge of Si, eV": {"HSE06": 103.06, "r²SCAN": 103.29, "PBEsol": 103.2}, "standard_deviation_of_their_initial_state_shifts_in_PBEsol_eV": 0.54, "slope_of_the_layer's_initial_state_shifts_along_z_in_PBEsol_eV_per_nm": -0.11, "part of the line that is screening by the other layers, in the continuum model, eV": -0.56}, {"line": "O 1s", "layer": "amorphous SiO₂ between interfaces 3 and 4", "inner_atoms": 16, "of_which_a_hole_counts_in_the_mean": 3, "shift_eV": {"HSE06": 0.06, "r²SCAN": 0.05, "PBEsol": 0.03}, "O 1s binding energy from the valence edge of Si, eV": {"HSE06": 532.02, "r²SCAN": 532.33, "PBEsol": 532.47}, "standard_deviation_of_their_initial_state_shifts_in_PBEsol_eV": 0.33, "slope_of_the_layer's_initial_state_shifts_along_z_in_PBEsol_eV_per_nm": -0.11, "part of the line that is screening by the other layers, in the continuum model, eV": -0.53}], "the_same_atoms_in_the_clean_stack": [{"atom": "Si4", "place": "0.5 Å into the Si from interface 4", "bonds_angstrom": {"H114": 1.487, "O110": 1.635, "Si10": 2.337, "Si15": 2.347}, "iao_charge": 0.7, "Si 2p shift, eV": {"HSE06": 1.06, "r²SCAN": 1.11, "PBEsol": 0.95}, "parts_of_PBEsol's_shift_eV": {"initial_state": 0.34, "final_state": 0.61}}, {"atom": "O110", "place": "at interface 4", "bonds_angstrom": {"Si3": 1.631, "Si4": 1.635}, "bond_angles_degrees": [148], "iao_charge": -0.9, "O 1s shift, eV": {"HSE06": -1.19, "r²SCAN": -1.18, "PBEsol": -1.14}, "parts_of_PBEsol's_shift_eV": {"initial_state": -0.16, "final_state": -0.98}}], "with_the_defect": [{"charge": "0", "net_spin_moment_mu_B": 0, "Fermi levels at which our DFT code's HSE06 has it lowest of the charges that stayed at the defect, in eV over the valence edge of Si where that layer comes nearest, in a gap of 1.13 eV": [0.0, 1.13], "place": "0.1 Å into the amorphous SiO₂ from interface 4", "new_bonds_angstrom": {"Si4–F290": 1.6}, "atoms_with_a_hole": [{"atom": "F290", "which": "added", "place": "0.8 Å into the amorphous SiO₂ from interface 4", "bonds_angstrom": {"Si4": 1.597}, "iao_charge": -0.54, "F 1s binding energy from the valence edge of Si, eV": {"HSE06": 685.35, "r²SCAN": 685.7, "PBEsol": 685.77}}, {"atom": "Si4", "which": "bonded to the added F", "place": "0.5 Å into the Si from interface 4", "bonds_angstrom": {"F290": 1.597, "O110": 1.619, "Si10": 2.332, "Si15": 2.344}, "iao_charge": 1.15, "Si 2p shift, eV": {"HSE06": 1.92, "r²SCAN": 1.95, "PBEsol": 1.72}, "parts_of_PBEsol's_shift_eV": {"initial_state": 0.96, "final_state": 0.76}, "change_eV": {"HSE06": 0.86, "r²SCAN": 0.84, "PBEsol": 0.77}, "parts_of_PBEsol's_change_eV": {"initial_state": 0.63, "final_state": 0.14}}, {"atom": "O110", "which": "2.0 Å from the defect's centre", "place": "at interface 4", "bonds_angstrom": {"Si4": 1.619, "Si3": 1.635}, "bond_angles_degrees": [149], "iao_charge": -0.9, "O 1s shift, eV": {"HSE06": -1.03, "r²SCAN": -1.02, "PBEsol": -1.0}, "parts_of_PBEsol's_shift_eV": {"initial_state": -0.04, "final_state": -0.96}, "change_eV": {"HSE06": 0.16, "r²SCAN": 0.16, "PBEsol": 0.14}, "parts_of_PBEsol's_change_eV": {"initial_state": 0.11, "final_state": 0.03}}], "near_atoms_angstrom": {"Si4": [-0.33, -0.3, 0.66], "F290": [0.33, 0.3, -0.66], "O110": [-1.41, -1.41, 0.19], "Si15": [1.22, -1.48, 1.95], "Si10": [-1.6, 1.28, 1.82], "Si3": [-2.43, -2.63, 0.58], "O115": [2.68, 2.39, -0.68], "O152": [0.72, 3.17, -2.22], "Si7": [2.79, -2.7, 0.69], "O155": [-2.08, -1.66, -2.92], "Si18": [-0.15, 2.6, 3.18], "O117": [2.37, -3.3, -0.76], "Si1": [-2.83, 2.96, 0.62], "Si23": [2.62, -0.1, 3.25], "Si185": [2.33, 2.84, -2.18], "Si19": [-2.89, -0.14, 3.2], "O113": [-2.62, -3.39, -0.84], "Si20": [-0.08, -2.87, 3.33], "O199": [2.78, 1.67, -3.2]}, "PBEsol's initial-state changes of the near atoms' lines, with no hole, eV": {"Si4 2p": 0.63, "O110 1s": 0.11, "Si15 2p": 0.01, "Si10 2p": 0.01, "Si3 2p": 0.06, "O115 1s": -0.07, "O152 1s": -0.06, "Si7 2p": 0.02, "O155 1s": -0.01, "Si18 2p": 0.02, "O117 1s": 0.01, "Si1 2p": 0.02, "Si23 2p": 0.01, "Si185 2p": -0.05, "Si19 2p": 0.03, "O113 1s": 0.03, "Si20 2p": 0.03, "O199 1s": -0.05}}], "agreement_of_the_functionals_on_the_changes": {"margin": 0.1, "all methods": {"on_each_atom's_sign": {"agree": 2, "disagree": 0}, "on_each_pair's_order": {"agree": 1, "disagree": 0}}, "r²SCAN against HSE06": {"on_each_atom's_sign": {"agree": 2, "disagree": 0}, "on_each_pair's_order": {"agree": 1, "disagree": 0}, "mean_difference": -0.01, "mean_absolute_difference_as_percent_of_the_mean_size": 2.0, "mean_absolute_difference_in_changes_between_atoms_as_percent_of_their_mean_size": 2.9}, "PBEsol against HSE06": {"on_each_atom's_sign": {"agree": 2, "disagree": 0}, "on_each_pair's_order": {"agree": 1, "disagree": 0}, "mean_difference": -0.055, "mean_absolute_difference_as_percent_of_the_mean_size": 10.8, "mean_absolute_difference_in_changes_between_atoms_as_percent_of_their_mean_size": 10.0}}, "median minutes for one hole on 32 CPUs, with each functional starting from the last one's orbitals": {"PBEsol": 8.8, "r²SCAN": 9.7, "HSE06": 67.6}, "run_times": ["single points of the ground state in VASP, in PBEsol, then r²SCAN, then HSE06, 2 runs (289 atoms): 4,822 to 4,857 s each on 32 vCPUs (AMD EPYC).", "single points with a core hole in VASP, in PBEsol, then r²SCAN, then HSE06, 21 runs (289 atoms): 4,092 to 15,198 s each on 32 vCPUs (AMD EPYC, Intel Xeon).", "single points with a core hole and no empty bands in VASP, from PBEsol's ground state, in PBEsol, 2 runs (289 atoms): 445 to 463 s each on 32 vCPUs (AMD EPYC).", "single points with a core hole and no empty bands in VASP, from PBEsol's ground state, in PBEsol, then r²SCAN (289 atoms): 1,082 s on 32 vCPUs (AMD EPYC)."]}